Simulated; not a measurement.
{"formula": "Li3GdP2", "space_group": "P-3m1", "property": "relaxed structure and formation energy", "method": {"name": "r²SCAN", "program": "dft", "known_error": "On compounds other than oxides and halides in our tests, it missed measured formation enthalpies by 0.06 eV per atom and volumes by 1.6% on average. Its competing phases and elements may have used any of our builds. Put on one zero, their energies agreed within 0.13 meV per atom in nine of ten, but about one magnetic run in fifty ended in another state."}, "notes": ["A learned potential took the relaxation's first steps, and DFT finished it. No distortion of lower symmetry was looked for, except any that an order of spins or orbitals brings, so the crystal may be unstable against one.", "The hull is built from a list of measured and predicted phases of these elements, in the same method. Most of those were relaxed by a learned potential and then loosely by DFT, which in a few left the potential's cell as it was.", "A label such as Li1 counts that element's sites, in the structure's order.", "The formation energy is relative to bcc Li, ferromagnetic hcp Gd and black P (measured enthalpies usually start from red P or else from white P, which lies higher).", "Our list of phases has no other structure of this formula, so none was compared.", "Its gap is called direct or indirect in the zone of the magnetic cell, which is twice as large as the crystal's primitive cell and folds its bands.", "r²SCAN can choose the wrong magnetic order, or give one to a crystal that really has none."], "caution": "Some of these results are doubtful; see the notes after them.", "structure": {"cell": {"a": 4.127, "c": 6.664}, "sites": [["Li", "1a", 0, 0, 0], ["Li", "2d", "1/3", "2/3", 0.1445], ["Gd", "1b", 0, 0, 0.5], ["P", "2d", "1/3", "2/3", 0.7541]], "relaxed_in": "r²SCAN", "before_relaxation": {"source": "a calculated one, made by putting other elements into a structure from the Materials Project or the Crystallography Open Database and relaxing it with the learned potential PET-OMat", "space_group": "P-3m1", "cell": {"a": 4.141, "c": 6.649}, "sites": [["Li", "1a", 0, 0, 0], ["Li", "2d", "1/3", "2/3", 0.1466], ["Gd", "1b", 0, 0, 0.5], ["P", "2d", "1/3", "2/3", 0.7529]]}}, "values": {"formation_energy_eV_per_atom": -1.137, "energy_above_hull_meV_per_atom": 0, "cohesive_energy_eV_per_atom": 3.72, "band_gap_eV": 0.56, "gap_is_direct": false, "least_direct_gap_eV": 1.32, "density_g_per_cm3": 4.05, "volume_Å3_per_atom": 16.39, "magnetic_order": "antiferromagnetic", "kind_of_order_is_decided_in_this_method": false, "net_moment_μB_per_formula_unit": 0.0, "dimensions_of_bonding": 3, "is_polar": false, "nearest_neighbours_Å": {"Li–P": 2.48, "Li–Li": 2.57, "Gd–P": 2.92}, "neighbours": {"Li1": "6 Li at 2.57 Å, 6 P at 2.89 Å and 2 Gd at 3.33 Å", "Li2": "4 P (3 at 2.48 and 1 at 2.60 Å), 3 Li at 2.57 Å and 3 Gd at 3.36 Å [LiP₄ tetrahedron, angles 106 to 113°; 3 more Li at 3.06 Å]", "Gd": "6 P at 2.92 Å and 8 Li (2 at 3.33 and 6 at 3.36 Å) [GdP₆ octahedron]", "P": "7 Li (3 at 2.48, 1 at 2.60 and 3 at 2.89 Å) and 3 Gd at 2.92 Å"}, "lowest_mixture_of_other_formulas": [{"formula": "Li3P", "space_group": "P6_3/mmc", "share_of_atoms": 0.667, "formation_energy_eV_per_atom": -0.799, "structure_is_from": "the Materials Project"}, {"formula": "GdP", "space_group": "Fm-3m", "share_of_atoms": 0.333, "formation_energy_eV_per_atom": -1.79, "structure_is_from": "the Materials Project"}], "energy_above_that_mixture_meV_per_atom": -8}, "notes_on_the_results": {"notes": ["Through its 6 P, Li1 shares faces with 6 Li and 2 Gd, edges with 6 Li, and corners with 6 Li (Li–P–Li 130°) and 12 Gd. Through its 4 P, Li2 shares faces with 3 Li, edges with 3 Li and 3 Gd, and corners with 9 Li (Li–P–Li 113 to 130°) and 6 Gd. Through its 6 P, Gd shares faces with 2 Li, edges with 6 Li and 6 Gd, and corners with 24 Li.", "The relaxed crystal is itself among the listed phases, one built by analogy with a form of Li₃LaP₂.", "The magnetic order is undecided, since the lowest states are too close to rank with confidence.", "The gap depends on the order: in r²SCAN and on the same k-points, another state, with a net moment of 7.0 μB per formula unit, has a gap that is 0.32 eV narrower.", "At its size, the gap in r²SCAN is typically 20 to 40% too narrow, by our tests, and can be under half the real one."]}, "run_times": {"relaxation_and_ground_state": ["r²SCAN single point, 8 runs (spin-polarised): from 4 s (6 atoms, 144 k-points) to 18 s (12 atoms, 120 k-points, light settings) on 4 vCPUs (Intel Xeon), summing to 88 s.", "r²SCAN single point, 3 runs (spin-polarised, light settings): from 9 s (12 atoms, 144 k-points) to 14 s (24 atoms, 72 k-points) on 16 vCPUs (Intel Xeon), summing to 36 s.", "r²SCAN relaxation (6 atoms, 240 k-points, spin-polarised, 6 steps): 23 s on 4 vCPUs (Intel Xeon Platinum 8259CL).", "r²SCAN single point with band energies, 2 runs (12 atoms, 225 k-points, spin-polarised): 10 s (bands at 27 k-points) and 55 s (bands at 96 k-points) on 4 vCPUs (Intel Xeon).", "Together these used 21 vCPU-minutes."]}}